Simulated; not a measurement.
{"formula": "PbLa2Cl8", "space_group": "C2/m", "property": "spin–orbit splittings at the band edges", "method": {"name": "r²SCAN with spin–orbit coupling", "program": "dft", "known_error": "In our tests on 11 semiconductors with no atom heavier than tellurium, r²SCAN's split-off energies were typically 5% under the measured ones (in Carrier and Wei, arXiv:cond-mat/0403409), while its gaps are usually too narrow, and its spin splittings have had only one test against measurement (Sakano et al., arXiv:1205.3005)."}, "notes": ["The bands, and so the gap, were made self-consistent with spin–orbit coupling, with no atom moved.", "The crystal has an inversion, which with time reversal keeps every level twofold, so no band's spins are split.", "Coordinates of k are in the reciprocal axes of the conventional cell.", "The remaining notes are on the crystal's structure and ground state.", "Without spin–orbit coupling, the gap in r²SCAN+rVV10 of a halide of Tl or Pb is typically about 10% too narrow.", "With spin–orbit coupling a gap in r²SCAN+rVV10 is usually too narrow, so it needn't be nearer the real one than the gap without."], "caution": "The crystal's structure or ground state is in some doubt; see the notes after the results.", "values": {"r²SCAN_gap_without_the_coupling_eV": 3.82, "r²SCAN_gap_with_the_coupling_eV": 3.24, "valence_top_at": "near k = (0.17, 0.5, 0)", "conduction_bottom_at": "zone-boundary point k = (1, 0, 0)", "valence_spin_splitting_meV": 0, "valence_spin_splitting_coefficient_α_eV_Å": 0, "conduction_spin_splitting_meV": 0, "conduction_spin_splitting_coefficient_α_eV_Å": 0}, "structure": {"cell": {"a": 18.192, "b": 4.569, "c": 7.012, "beta": 72.02}, "sites": [["Pb", "2a", 0, 0, 0], ["La", "4i", 0.3196, 0, 0.6899], ["Cl", "4i", 0.0968, 0, 0.5404], ["Cl", "4i", 0.176, 0, 0.0339], ["Cl", "4i", 0.29, 0, 0.3164], ["Cl", "4i", 0.4625, 0, 0.7892]], "relaxed_in": "r²SCAN+rVV10", "starting_structure": "a calculated one from the Alexandria database"}, "ground_state": {"method": "r²SCAN+rVV10", "program": "dft", "energy_above_hull_meV_per_atom": 39, "magnetic_order": "none"}, "notes_on_the_results": {"notes": ["Without the coupling, the conduction edge at Γ has three levels within 213 meV. With it, the second pair of levels there lies 698 meV higher than the first, and the third 729 meV higher. The closest fit to one threefold level has a split-off energy of 691 meV. That doesn't count as a value, since without the coupling another level lies only 19 meV beyond them, and may be among those pairs.", "Without the coupling, the valence edge isn't a threefold level that lies clear of the other bands, so it gets no split-off energy.", "The remaining notes are on the crystal's structure and ground state.", "The crystal's relaxation moved far from the starting structure.", "The crystal's strongest bonds, judged by their lengths, formed layers before its relaxation, and now form a three-dimensional network."]}, "run_times": {"this_property": ["r²SCAN single point, 2 runs (11 atoms): 9 s (36 k-points) and 26 s (160 k-points) on 4 vCPUs (Intel Xeon).", "r²SCAN single point with band energies (11 atoms, 36 k-points, bands at 86 k-points): 11 s on 16 vCPUs (Intel Xeon).", "r²SCAN single point with band energies, 2 runs (11 atoms, 36 k-points): 9 s (bands at 15 k-points) and 19 s (bands at 44 k-points) on 4 vCPUs (Intel Xeon).", "r²SCAN+SOC single point with band energies (11 atoms, 36 k-points, with a search for the band edges over many further k-points): 19 s on 16 vCPUs (Intel Xeon).", "Together these used 12 vCPU-minutes."]}}